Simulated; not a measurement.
{"formula": "NaAg2HCl4", "space_group": "Fmm2", "property": "Bader charges", "method": {"name": "r²SCAN, with Bader's analysis of the density", "program": "our DFT code", "known_error": "In our tests on over 100 crystals, our DFT code's and VASP's mean charges of an element differed by 0.01 e in the median, and by about 0.3 e at most, in perchlorates, where our DFT code's match a calculation with all the electrons."}, "notes": ["Sites are numbered by element in the order of the structure's list, and are given only where an element's atoms differ by 0.05 e or more.", "A Bader charge is not an oxidation state: in a salt it's usually smaller, and in an alloy it also counts how the atoms share the space.", "Our own script averages the atoms' charges, and gives any maximum of the density on a bond between two like atoms of a non-metal or metalloid to those atoms.", "The remaining notes are on the crystal's structure and ground state.", "r²SCAN puts Cu's and Ag's filled d levels too high, so such a compound's gap is typically 1 to 2 eV too narrow, and can close."], "values": {"mean_charges_e": {"Na": 0.88, "Ag": 0.62, "H": 0.42, "Cl": -0.64}, "charges_of_unlike_sites_e": {"Cl1": -0.67, "Cl2": -0.6}, "mean_basin_volumes_Å3": {"Na": 8.9, "Ag": 20.3, "H": 2.7, "Cl": 29.3}}, "structure": {"cell": {"a": 7.382, "b": 11.622, "c": 8.036}, "sites": [["Na", "4a", 0, 0, 0], ["Ag", "8b", 0.25, 0.25, 0.2381], ["H", "4a", 0, 0, 0.6826], ["Cl", "8c", 0, 0.2363, 0.9865], ["Cl", "8d", 0.2093, 0, 0.7102]], "relaxed_in": "r²SCAN", "starting_structure": "a calculated one from the Alexandria database"}, "ground_state": {"method": "r²SCAN", "program": "our DFT code", "energy_above_hull_meV_per_atom": 50, "magnetic_order": "none"}, "run_times": {"this_property": ["Our DFT code, r²SCAN single point with Bader charges (8 atoms, 245 k-points): 18 s on 4 vCPUs (Intel Xeon)."]}}